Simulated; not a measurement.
{"formula": "BaPt4B", "space_group": "P6/mmm", "property": "optical response and colour of a metal", "method": {"name": "r²SCAN", "program": "dft", "known_error": "In our tests on 21 metals, its reflectance near 633 nm missed the measured one by 4 percentage points in the median, but by 19 to 28 in copper, TiN and AuAl₂, and in an earlier test by 38 in VN."}, "notes": ["The spectrum is that of independent particles, without local fields or spin–orbit coupling. The free electrons' damping isn't calculated, but taken as 0.1 eV. The transitions between bands are smeared by 0.1 eV, and their lifetimes, which would smooth peaks and dips, are left out.", "A reflectance is a flat surface's at normal incidence, and the colour is that of its mirror reflection in daylight. They and ε are means over polarisations. The film is free-standing and has that mean ε, and the sunlight is AM1.5G. The sphere is far smaller than the wavelength, and a value for a range is a mean over photon energy. The dip is the lowest clear local minimum from 390 to 750 nm, and its place is only rough.", "The lowest plasmon is taken as the first energy at which ε₁ rises through zero with an ε₂ under 2, or under 5 if that zero is sharp. The strongest peak of energy loss can lie far higher. Over 8 eV ε₁ often grazes zero, so the plasmon can be many eV wide, and another zero could have counted. Its energy hasn't been tested against measurement."], "structure": {"cell": {"a": 5.672, "c": 7.479}, "sites": [["Ba", "1a", 0, 0, 0], ["Ba", "1b", 0, 0, 0.5], ["Pt", "2c", "1/3", "2/3", 0], ["Pt", "6i", 0.5, 0, 0.3025], ["B", "2d", "1/3", "2/3", 0.5]], "relaxed_in": "r²SCAN", "starting_structure": "a calculated one, made by putting other elements into a structure from the Materials Project or the Crystallography Open Database and relaxing it with the learned potential PET-OMat"}, "values": {"unscreened_plasma_energy_of_free_electrons_eV": 3.34, "least_unscreened_plasma_energy_over_polarisations_eV": 2.52, "polarisation_of_plasmon_and_onset": "along c", "lowest_plasmon_eV": 23.4, "interband_onset_eV": null, "reflectance_percent": {"450 nm": 47, "550 nm": 54, "633 nm": 53, "650 nm": 53}, "permittivity_at_633_nm": {"ε1": 0.97, "ε2": 20}, "dip_in_reflectance": {"wavelength_nm": 420, "reflectance_percent": 46}, "interband_ε2": {"0.5 eV": 36, "0.75 eV": 31, "1 eV": 31, "1.25 eV": 32, "1.5 eV": 31, "2 eV": 19, "3 eV": 13, "5 eV": 6.3}, "colour_CIELAB": {"L*": 78, "a*": -3, "b*": 5, "C*": 6}, "sunlight_absorbed_by_an_opaque_piece_percent": 44, "daylight_through_a_10_nm_film_percent": 23, "width_of_hyperbolic_range_eV": 0.0, "absorption_of_a_small_sphere_in_water_um2_per_um3": {"400 to 700 nm": 15, "700 to 1350 nm": 4.7}, "mean_interband_ε2_from_800_to_2500_nm": 32}, "ground_state": {"method": "r²SCAN", "program": "dft", "energy_above_hull_meV_per_atom": 0, "magnetic_order": "none"}, "notes_on_the_results": {"notes": ["The free electrons' plasma energy is 3.34 eV (2.5 across c and 4.6 along c). The plasmon is given for light polarised along c, where the crystal conducts best. That polarisation's ε₁ first rises through zero at 1.21 eV, but with an ε₂ of 28 that is too damped to count as a plasmon. The lowest zero that is sharp, or has little loss, is the plasmon at 23.40 eV.", "For light polarised along c, the ε₂ of the transitions between bands is already over 1 at 0.3 eV, the lowest energy that is looked at, so no onset is given. A clear window, in which it stays under 1 just above the plasmon, is looked for only where the plasmon lies under 5 eV.", "At 633 nm, by axis, ε is −0.12 + 20i across c and 3.2 + 20i along c. Depending on the polarisation, it reflects 54% across c and 51% along c, a contrast of 3 points.", "The absorption of a small sphere of it in water has no strong, clear peak between 0.5 and 5 eV, but rises to 69 μm² per μm³ by 5 eV. The sphere's plasmon needs ε₁ near −3.5 and a small ε₂.", "From 0.38 eV to 1.20 eV, ε₁ is negative for one polarisation and positive for another, and that is the widest of several such stretches. But to count as hyperbolic it has to be larger in size than ε₂ in both, and no such range is 0.05 eV wide. Within that stretch it comes nearest at 0.64 eV, where ε is 22 + 35i across c and −46 + 39i along c."]}, "run_times": {"this_property": ["r²SCAN single point with independent-particle optics (12 atoms, 384 k-points, 199 bands, k·p interpolation between the k-points): 2.3 min on 4 vCPUs (AMD EPYC)."]}}